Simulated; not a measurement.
{"formula": "ZnC", "space_group": "P-3m1", "property": "relaxed structure and formation energy", "method": {"name": "r²SCAN+rVV10", "program": "dft", "known_error": "On layered crystals in our tests, it missed measured formation enthalpies by 0.08 eV per atom and volumes by 1.9% on average. Its competing phases and elements may have used any of our builds. Put on one zero, their energies agreed within 0.13 meV per atom in nine of ten, but about one magnetic run in fifty ended in another state."}, "notes": ["A learned potential took the relaxation's first steps, and DFT finished it. No distortion of lower symmetry was looked for, except any that an order of spins or orbitals brings, so the crystal may be unstable against one.", "The hull is built from a list of measured and predicted phases of these elements, in the same method. Most of those were relaxed by a learned potential and then loosely by DFT, which in a few left the potential's cell as it was.", "The states at the Fermi level are averaged over about 0.1 eV.", "The formation energy is relative to hcp Zn and graphite.", "Our list of phases has no other structure of this formula, so none was compared."], "structure": {"cell": {"a": 2.478, "c": 9.581}, "sites": [["Zn", "2d", "1/3", "2/3", 0.1359], ["C", "2d", "1/3", "2/3", 0.5]], "relaxed_in": "r²SCAN+rVV10", "before_relaxation": {"source": "a calculated one from the Alexandria database", "space_group": "P-3m1", "cell": {"a": 2.498, "c": 11.554}, "sites": [["Zn", "2d", "1/3", "2/3", 0.1163], ["C", "2d", "1/3", "2/3", 0.5]]}}, "values": {"formation_energy_eV_per_atom": 0.085, "energy_above_hull_meV_per_atom": 85, "cohesive_energy_eV_per_atom": 4.61, "band_gap_eV": 0.0, "states_at_fermi_level_per_eV_per_atom": 0.14, "unenhanced_sommerfeld_coefficient_mJ_per_K2_per_mol_of_atoms": 0.34, "density_g_per_cm3": 5.05, "volume_Å3_per_atom": 12.73, "magnetic_order": "none", "dimensions_of_bonding": 2, "is_polar": false, "nearest_neighbours_Å": {"C–C": 1.43, "Zn–Zn": 2.48}, "neighbours": {"Zn": "9 Zn (6 at 2.48 and 3 at 2.97 Å)", "C": "3 C at 1.43 Å"}, "lowest_mixture_of_other_formulas": [{"formula": "C", "share_of_atoms": 0.5}, {"formula": "Zn", "share_of_atoms": 0.5}], "energy_above_that_mixture_meV_per_atom": 85}, "notes_on_the_results": {"notes": ["The strongest bonds, judged by their lengths, form layers, and the shortest contact between those is Zn–C at 3.49 Å.", "No lower state came from starting with parallel spins."]}, "run_times": {"relaxation_and_ground_state": ["The learned potential PET-MAD, first guess at the structure, which DFT may not use (4 atoms): 18 s on 4 vCPUs (AMD EPYC).", "r²SCAN+rVV10 single point, 4 runs (4 atoms): from 5 s (784 k-points, light settings) to 8 s (784 k-points, spin-polarised, light settings) on 4 vCPUs (AMD EPYC), summing to 26 s.", "r²SCAN+rVV10 relaxation, 2 runs (4 atoms, 900 k-points): 11 s (2 steps) and 19 s (10 steps) on 4 vCPUs (AMD EPYC).", "r²SCAN+rVV10 relaxation (4 atoms, 5,103 k-points, 7 steps): 7 s on 16 vCPUs (AMD EPYC).", "r²SCAN+rVV10 single point with band energies (4 atoms, 972 k-points, bands at 437 k-points): 11 s on 4 vCPUs (AMD EPYC).", "Together these used 7.5 vCPU-minutes."]}}